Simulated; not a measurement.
{"formula": "RbNa5Be8O11", "space_group": "P-1", "property": "lattice thermal conductivity", "of": {"temperature_K": 600}, "method": {"name": "the phonons' Boltzmann equation with three-phonon, four-phonon and isotope scattering, and wave-like tunnelling between branches, on forces from r²SCAN", "program": "The DFT code, phono3py 4.13 and FourPhonon 1.3, with our own scripts for the force constants", "known_error": "In our tests near 300 K, some in PBEsol, crystals that were too anharmonic for this method or had imaginary modes came out at 0.3 to 4 times the measured value."}, "notes": ["An element's sites are numbered in the order in which the structure lists them.", "Wavevectors q are in the reciprocal axes of the conventional cell.", "The remaining notes are on the crystal's structure and ground state.", "The gap in r²SCAN is typically 20 to 30% too narrow, by our tests."], "caution": "Some of these results are doubtful; see the notes after them.", "structure": {"cell": {"a": 6.422, "b": 9.436, "c": 10.577, "alpha": 64.39, "beta": 89.39, "gamma": 70.19}, "sites": [["Rb", "2i", 0.2474, 0.265, 0.438], ["Na", "2i", 0.0899, 0.8636, 0.644], ["Na", "2i", 0.1283, 0.3601, 0.1278], ["Na", "2i", 0.2467, 0.0551, 0.0178], ["Na", "2i", 0.2512, 0.5552, 0.5273], ["Na", "2i", 0.262, 0.7663, 0.9619], ["Be", "2i", 0.0393, 0.1569, 0.7159], ["Be", "2i", 0.095, 0.6556, 0.2014], ["Be", "2i", 0.2155, 0.3914, 0.8532], ["Be", "2i", 0.2759, 0.8876, 0.3496], ["Be", "2i", 0.3331, 0.2182, 0.7409], ["Be", "2i", 0.3865, 0.7146, 0.2276], ["Be", "2i", 0.4455, 0.5882, 0.7746], ["Be", "2i", 0.4942, 0.9073, 0.7544], ["O", "2i", 0.0168, 0.3524, 0.9276], ["O", "2i", 0.0689, 0.8556, 0.4135], ["O", "2i", 0.0705, 0.3473, 0.678], ["O", "2i", 0.1249, 0.8419, 0.1644], ["O", "2i", 0.2132, 0.5732, 0.7811], ["O", "2i", 0.2875, 0.065, 0.2884], ["O", "2i", 0.304, 0.0403, 0.78], ["O", "2i", 0.3621, 0.5392, 0.2558], ["O", "2i", 0.4341, 0.2353, 0.8762], ["O", "2i", 0.4687, 0.7415, 0.7812], ["O", "2i", 0.4842, 0.7315, 0.3614]], "relaxed_in": "r²SCAN", "starting_structure": "a measured one from the Crystallography Open Database"}, "values": {"conductivity_W_per_m_K": null}, "ground_state": {"method": "r²SCAN", "program": "dft", "energy_above_hull_meV_per_atom": 0, "magnetic_order": "none"}, "notes_on_the_results": {"notes": ["The conductivity isn't settled, since at 600 K the calculated widths of its phonons are on average 11.4% of their frequencies, and we trust this perturbation theory only up to 8%. Without four-phonon scattering, whose calculated rates are unsure once they are so high, the mean width would be 6.6%. The fitted force constants give no imaginary phonon.", "The solution itself came to 1.41 W/(m K), as a mean over directions. That and the figures below may be far off, and count as no values. In our tests, crystals that were too anharmonic mostly came out at 0.4 to 0.9 times their measured conductivities, but CuI at 4 times. The force constants were fitted to the forces in 142 randomly displaced supercells, with Born charges found by perturbation theory with r²SCAN.", "By direction, the solution came to 1.90 W/(m K) along a, 1.78 along b and 0.85 along c, and its principal values are 0.63, 1.64 and 1.95. The lowest lies 3° from the normal to a and b.", "The heat capacity is 3.38 MJ/(m³ K). In displacements as large as classical thermal motion's, the cubic forces are 23% of the harmonic ones. The strongest bonds set that figure, which says little of a loosely held atom. Over all the modes, most of which carry little heat, the phonons' widths are on average 11.4% of their frequencies, and would be 6.6% without four-phonon scattering. Four-phonon collisions make 23% of the scattering of those that carry the heat.", "Half of the heat is carried by phonons below 305 cm⁻¹, and nine tenths below 769, in a spectrum that reaches 1122. Half is carried by free paths of over 0.47 nm, in modes that hold 5.7% of the heat capacity. Half is carried by phonons that are faster than 1.9 km/s, and half by those that live longer than 0.27 ps. These medians follow whichever modes still carry the heat, so more scattering can raise them. Those figures are of the mean over directions. In the worst one, half of the heat is carried by modes that hold 0.14% of the heat capacity, and the carriers' velocities have a median component that way of 1.9 km/s, and their lifetimes a median of 1.3 ps. In the best, those are 5.7%, 1.3 km/s and 0.25 ps.", "By frequency, in steps of 100 cm⁻¹ from zero, the shares of the heat are 31, 8, 10, 14, 11, 7, 6, 5 and 3%, with 5% above 900. By branch, counted from the lowest at each wavevector, the first 6 carry 16, 9, 1, 1, 1 and 1%, and the other 144 together 72%.", "These are the 8 modes with the largest shares of the heat on this mesh of 75 wavevectors, each with its number of equivalent wavevectors, its frequency, speed and lifetime, and their joint share: branch 1 at q = (0, 1/5, 0), ×2, 29 cm⁻¹, 3.4 km/s, 5.3 ps, 5.2%; branch 2 at q = (0, 1/5, 0), ×2, 36 cm⁻¹, 4.0 km/s, 2.5 ps, 3.4%; branch 1 at q = (0, 1/5, 1/3), ×2, 40 cm⁻¹, 3.3 km/s, 2.2 ps, 2.8%; branch 2 at q = (0, 1/5, 1/3), ×2, 40 cm⁻¹, 3.2 km/s, 2.3 ps, 2.8%; branch 1 at q = (1/5, 0, 0), ×2, 32 cm⁻¹, 3.4 km/s, 1.4 ps, 1.7%; branch 1 at q = (1/5, 1/5, 0), ×2, 33 cm⁻¹, 3.1 km/s, 1.6 ps, 1.7%; branch 1 at q = (0, 0, 1/3), ×2, 31 cm⁻¹, 3.0 km/s, 1.4 ps, 1.4%; branch 2 at q = (0, 0, 1/3), ×2, 34 cm⁻¹, 2.5 km/s, 1.7 ps, 1.2%. The modes nearest Γ also stand for the longer waves that the mesh misses, so their shares, and those of the lowest frequencies, depend on the mesh. The four-phonon rates are sampled at random, so the lifetime and share of a mode that is scattered mostly that way can be far off.", "It would be 10% higher without four-phonon scattering, the same with one isotope of each element, and the same by relaxation times, which treat every collision as resisting the flow. Tunnelling between modes gives 75% of it, or 1.1 W/(m K), which is left out of the shares of the heat above. Our own correction for the longest sound waves, which phono3py's mesh samples poorly, gives 2% of the conductivity. In grains of 100 nm, whose walls scatter every phonon, it is 1.40 W/(m K), or 99% as much. That includes 1.1 W/(m K) of tunnelling, which was calculated again with the walls' scattering added to the modes' widths. Of the heat in those grains, tunnelling aside, half is carried below 320 cm⁻¹ and nine tenths below 771, and the lowest three branches carry 24%. With tunnelling, the conductivity within such a grain is 1.90 W/(m K) along a, 1.77 along b and 0.84 along c. Tunnelling isn't calculated again for the mean values without four-phonon scattering and with one isotope of each element, but is held at 1.1 W/(m K).", "By the fitted force constants, the lowest optical mode at Γ is 55 cm⁻¹, with 71% of its kinetic energy on Rb and 15% on O; and the lowest mode of the waves that double the cell, at q = (0, 0, 1/2), is 39 cm⁻¹, with 53% of its kinetic energy on Rb, 21% on O and 18% on Na (12% on Na4). Under 40 cm⁻¹ the fit can be off by tens of cm⁻¹, and can hide a weak instability. A mode can be low because its atoms are heavy, so these shares needn't show which atom is held most loosely.", "At 600 K its phonons are strongly damped. Heat then also shifts their frequencies, which is left out, and can change the value by a third or more.", "A separate calculation of its harmonic spectrum, by frozen waves, found no imaginary mode at its own wavevectors."]}, "run_times": {"this_property": ["Drawing of randomly displaced supercells: 15 s on 4 vCPUs (AMD EPYC).", "r²SCAN single point, 146 runs: from 10 s (150 atoms, 2 k-points) to 96 s (250 atoms, 4 k-points) on 16 vCPUs (Intel Xeon), summing to 77 min.", "r²SCAN DFPT permittivity and Born charges with their ground state (50 atoms, 24 k-points, further k-points of its own for the field's response): 51 s on 16 vCPUs (Intel Xeon).", "phono3py and FourPhonon, phonon Boltzmann transport with three-phonon scattering and randomly sampled four-phonon processes, after a fit of force constants to given forces (50 atoms, 75 three-phonon q-points): 99 min on 16 vCPUs (AMD EPYC).", "Together these used 47 vCPU-hours."]}}